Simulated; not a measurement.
{"series": "Capture at the (+1/0) level of defects on a site of Hf in hafnon, HfSiO₄", "what_changes": "the atom that is put in", "about": "These values are gathered from the members' own records, and the series may have further members that aren't given here. A pair of members is compared in the methods that have both. The methods disagree on it if two put it in opposite orders, each by more than any stated margin, and it's otherwise too close to tell if one is within that margin. Signs are counted likewise. A percentage is null where the mean size is within the margin. Agreement between methods doesn't show that they're right.", "quantities": [{"quantity": "the level above the valence band, in eV", "methods_and_checks": ["DFT, in supercells of 120 to 224 sites, with the screened hybrid HSE06, r²SCAN with 1/ε∞ of exact exchange (DD-r²SCAN), the middle-range hybrid HISS and plain r²SCAN. Each has its own band edges and its own curves, along the line between the two charges' minima. A small v is a vacancy. HSE06's levels passed their lab check, missing 55 measured ones, mostly in Si, Ge and GaN, by 0.13 eV on average (10% of the gap), while HISS's and r²SCAN's failed it. HSE06's differences within a host missed by 0.14 eV, nearly their own mean size, its only three in oxides were about 0.4 eV too shallow, and no gate oxide or silicon nitride was checked."], "members": [{"member": "v_Hf", "note": "Its own record has further notes.", "HSE06": 0.97, "DD-r²SCAN": 1.8, "r²SCAN": 0.23}, {"member": "Si_Hf", "note": "Its own record has further notes. The search for starts, in HSE06 or r²SCAN, met a state well under its own lowest Si_Hf(+1), at this charge or another, in which the host had rearranged further or another defect had formed. That state wasn't taken as a start.", "DD-r²SCAN": 1.39}, {"member": "Sc_Hf", "note": "Its own record has further notes. The search for starts, in HSE06 or r²SCAN, met a state well under its own lowest Sc_Hf(+1), at this charge or another, in which the host had rearranged further or another defect had formed. That state wasn't taken as a start. The search for starts, in HSE06 or r²SCAN, met a state well under its own lowest Sc_Hf(0), at this charge or another, in which the host had rearranged further or another defect had formed. That state wasn't taken as a start.", "HSE06": 0.13, "DD-r²SCAN": 0.88}, {"member": "Ti_Hf", "DD-r²SCAN": 0.85}, {"member": "V_Hf", "HSE06": 1.14, "DD-r²SCAN": 1.4, "r²SCAN": 1.01}, {"member": "Mn_Hf", "note": "Its own record has further notes.", "HSE06": 0.59, "DD-r²SCAN": 1.35, "r²SCAN": 0.05}, {"member": "Co_Hf", "note": "Its own record has further notes. It's outside the gap in r²SCAN. The search for starts, in HSE06 or r²SCAN, met a state well under its own lowest Co_Hf(+1), at this charge or another, in which the host had rearranged further or another defect had formed. That state wasn't taken as a start.", "HSE06": 0.33, "DD-r²SCAN": 1.13}, {"member": "Ni_Hf", "HSE06": 0.97, "DD-r²SCAN": 1.39, "r²SCAN": 0.61}, {"member": "Cu_Hf", "note": "Its own record has further notes. It's outside the gap in r²SCAN. The search for starts, in HSE06 or r²SCAN, met a state well under its own lowest Cu_Hf(+1), at this charge or another, in which the host had rearranged further or another defect had formed. That state wasn't taken as a start.", "HSE06": 0.51, "DD-r²SCAN": 1.32, "r²SCAN": -0.09}, {"member": "Zn_Hf", "note": "Its own record has further notes. It's outside the gap in r²SCAN. The search for starts, in HSE06 or r²SCAN, met a state well under its own lowest Zn_Hf(+1), at this charge or another, in which the host had rearranged further or another defect had formed. That state wasn't taken as a start.", "HSE06": 0.49, "DD-r²SCAN": 1.3}, {"member": "Ge_Hf", "note": "It's outside the gap in r²SCAN.", "HSE06": 0.52, "DD-r²SCAN": 1.29, "r²SCAN": -0.05}, {"member": "Sn_Hf", "HSE06": 0.06, "DD-r²SCAN": 0.76}, {"member": "Sb_Hf", "note": "0 is never the stable charge.", "HSE06": 3.28, "DD-r²SCAN": 4.12, "r²SCAN": 2.49}, {"member": "La_Hf", "note": "Its own record has further notes. It's outside the gap in r²SCAN.", "HSE06": 0.34, "DD-r²SCAN": 1.02}, {"member": "Bi_Hf", "HSE06": 1.87, "DD-r²SCAN": 2.55, "r²SCAN": 1.12}]}, {"quantity": "the mean of the two charges' relaxation energies, in eV", "methods_and_checks": ["DFT, in supercells of 120 to 224 sites, with the screened hybrid HSE06, r²SCAN with 1/ε∞ of exact exchange (DD-r²SCAN), the middle-range hybrid HISS and plain r²SCAN. Each has its own band edges and its own curves, along the line between the two charges' minima. A small v is a vacancy. These missed their lab check: 20 in HSE06, mostly in GaN, were too large by 0.17 eV on average (53% of their mean), as an offset and not a factor, though changes within a host were good to 28%."], "members": [{"member": "v_Hf", "note": "Its own record has further notes. r²SCAN's rests on an extended curve.", "HSE06": 1.3, "DD-r²SCAN": 1.56, "r²SCAN": 0.95}, {"member": "Si_Hf", "note": "Its own record has further notes.", "HSE06": 1.04, "DD-r²SCAN": 1.29}, {"member": "Sc_Hf", "note": "Its own record has further notes. HSE06's, DD-r²SCAN's and HISS's rest on an extended curve.", "HSE06": 1.06, "DD-r²SCAN": 1.34}, {"member": "Ti_Hf", "note": "HSE06's, DD-r²SCAN's and HISS's rest on an extended curve.", "HSE06": 1.35, "DD-r²SCAN": 1.6}, {"member": "V_Hf", "HSE06": 0.84, "DD-r²SCAN": 0.9, "r²SCAN": 0.75}, {"member": "Mn_Hf", "note": "Its own record has further notes. r²SCAN's rests on an extended curve. In HSE06, DD-r²SCAN and HISS Mn_Hf(0) changes its electronic state on the way to the conduction band, probably as its remaining hole hops to the carrier's atom.", "HSE06": 1.0, "DD-r²SCAN": 1.27, "r²SCAN": 0.6}, {"member": "Co_Hf", "note": "Its own record has further notes. HSE06's, DD-r²SCAN's and HISS's rest on an extended curve.", "HSE06": 1.16, "DD-r²SCAN": 1.4}, {"member": "Ni_Hf", "note": "r²SCAN's rests on an extended curve.", "HSE06": 0.92, "DD-r²SCAN": 1.0, "r²SCAN": 0.75}, {"member": "Cu_Hf", "note": "Its own record has further notes. HSE06's and r²SCAN's rest on an extended curve.", "HSE06": 1.17, "r²SCAN": 0.35}, {"member": "Zn_Hf", "note": "Its own record has further notes. HSE06's, DD-r²SCAN's, HISS's and r²SCAN's rest on an extended curve.", "HSE06": 1.3, "r²SCAN": 0.36}, {"member": "Ge_Hf", "note": "HSE06's and r²SCAN's rest on an extended curve.", "HSE06": 1.1, "DD-r²SCAN": 1.3}, {"member": "Sn_Hf", "note": "HSE06's, DD-r²SCAN's and HISS's rest on an extended curve.", "DD-r²SCAN": 1.59}, {"member": "Sb_Hf", "note": "0 is never the stable charge.", "HSE06": 1.34, "r²SCAN": 1.24}, {"member": "La_Hf", "note": "Its own record has further notes. HSE06's rests on an extended curve.", "HSE06": 1.38}, {"member": "Bi_Hf", "HSE06": 1.05, "DD-r²SCAN": 1.14, "r²SCAN": 0.92}]}, {"quantity": "the classical barrier to capturing a hole, in eV, where the level is in the gap and the curves give one under 2.5", "methods_and_checks": ["DFT, in supercells of 120 to 224 sites, with the screened hybrid HSE06, r²SCAN with 1/ε∞ of exact exchange (DD-r²SCAN), the middle-range hybrid HISS and plain r²SCAN. Each has its own band edges and its own curves, along the line between the two charges' minima. A small v is a vacancy. These missed their lab check: half of 16 in HSE06 were 0.12 to 2.3 eV where the measured activation energy is under 0.09, so a high one doesn't show that the real capture is slow."], "members": [{"member": "v_Hf", "note": "Its own record has further notes. HSE06's, DD-r²SCAN's and r²SCAN's rest on an extended curve.", "HSE06": 0.02, "DD-r²SCAN": 0.02, "r²SCAN": 0.09}, {"member": "Si_Hf", "note": "Its own record has further notes. In DD-r²SCAN the carrier moves to other atoms on the way to the valence band, and the curves follow it.", "HSE06": 0.02, "DD-r²SCAN": 0.04}, {"member": "Sc_Hf", "note": "Its own record has further notes. HSE06's and DD-r²SCAN's rest on an extended curve.", "DD-r²SCAN": 0.03}, {"member": "Ti_Hf", "note": "HSE06's, DD-r²SCAN's and HISS's rest on an extended curve.", "DD-r²SCAN": 0.09}, {"member": "V_Hf", "HSE06": 0.04, "DD-r²SCAN": 0.09, "r²SCAN": 0.03}, {"member": "Mn_Hf", "note": "Its own record has further notes. r²SCAN's rests on an extended curve. In DD-r²SCAN the carrier moves to other atoms on the way to the valence band, and the curves follow it.", "HSE06": 0.02, "DD-r²SCAN": 0.04}, {"member": "Co_Hf", "note": "Its own record has further notes. HSE06's, DD-r²SCAN's and HISS's rest on an extended curve.", "DD-r²SCAN": 0.01}, {"member": "Ni_Hf", "note": "r²SCAN's rests on an extended curve.", "HSE06": 0.0, "DD-r²SCAN": 0.05, "r²SCAN": 0.0}, {"member": "Cu_Hf", "note": "Its own record has further notes. HSE06's and DD-r²SCAN's rest on an extended curve.", "DD-r²SCAN": 0.0}, {"member": "Zn_Hf", "note": "Its own record has further notes. HSE06's, DD-r²SCAN's and HISS's rest on an extended curve.", "DD-r²SCAN": 0.0}, {"member": "Ge_Hf", "note": "HSE06's rests on an extended curve. In DD-r²SCAN the carrier moves to other atoms on the way to the valence band, and the curves follow it.", "HSE06": 0.05, "DD-r²SCAN": 0.01}, {"member": "Sn_Hf", "note": "HSE06's and DD-r²SCAN's rest on an extended curve."}, {"member": "Sb_Hf", "note": "0 is never the stable charge."}, {"member": "La_Hf", "note": "Its own record has further notes. HSE06's, DD-r²SCAN's and HISS's rest on an extended curve.", "DD-r²SCAN": 0.04}, {"member": "Bi_Hf", "r²SCAN": 0.02}]}]}